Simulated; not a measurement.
{"series": "Permittivity and gap: perovskite SrTiO₃ with 1 M for Ti and 1 Nb for Ti in 8 formula units, in the lowest arrangement found, stress-free", "what_changes": "M", "about": "These values are gathered from the members' own records, and the series may have further members that aren't given here. A pair of members is compared in the methods that have both. The methods disagree on it if two put it in opposite orders, each by more than any stated margin, and it's otherwise too close to tell if one is within that margin. Signs are counted likewise. A percentage is null where the mean size is within the margin. Agreement between methods doesn't show that they're right.", "quantities": [{"quantity": "1000 over the mean static permittivity", "methods_and_checks": ["DFT in VASP at 0 K, in small ordered cells, from structures that the learned potential PET-MAD proposed. Each functional has its own relaxations. A ferroelectric cell's permittivity is that of one frozen domain. So a dopant or strain that makes it more polar can lower it here, and yet raise it at room temperature, by bringing the Curie point nearer. No such permittivity has a check against measurements. Of the checks against measurements that bear on such cells, r²SCAN+rVV10 passed 2 and missed 3, as the members' records say. It missed the check of changes with doping and alloying. A doped cell is one arrangement in one shape of cell, either of which can decide the sign of a change. Undoped SrTiO₃ is slightly ferroelectric here in r²SCAN+rVV10 and PBEsol, but not in the LDA, so a change that undoes this can raise its permittivity. The real crystal isn't polar even when cold, because of its ions' quantum motion, which is left out here."], "members": [{"member": "Al", "note": "As the cell repeats, its added Nb and Al atoms form endless rows of sites under 4 Å apart. By formal charges, its ions' shifts give a polarisation in µC/cm² of 4.9 in r²SCAN+rVV10, 6 in PBEsol and 3.3 in the LDA. Its own record lists a doubt.", "r²SCAN+rVV10": 5.4, "PBEsol": 4.3, "LDA": 5.7}, {"member": "Ga", "note": "As the cell repeats, its added Nb and Ga atoms form endless rows of sites under 4 Å apart. By formal charges, its ions' shifts give a polarisation in µC/cm² of 5.9 in r²SCAN+rVV10, 7.8 in PBEsol and 4 in the LDA. Its own record lists a doubt.", "r²SCAN+rVV10": 2.4, "PBEsol": 5.1, "LDA": 5.1}, {"member": "In", "note": "As the cell repeats, its added Nb and In atoms form endless rows of sites under 4 Å apart. By formal charges, its ions' shifts give a polarisation in µC/cm² of 13.4 in r²SCAN+rVV10, 15.9 in PBEsol and 9.2 in the LDA. Its own record lists a doubt.", "r²SCAN+rVV10": 6.6, "PBEsol": 8.5}, {"member": "Sc", "note": "As the cell repeats, its added Nb and Sc atoms form endless rows of sites under 4 Å apart. By formal charges, its ions' shifts give a polarisation in µC/cm² of 11.4 in r²SCAN+rVV10, 13.6 in PBEsol and 7.6 in the LDA. Its own record lists a doubt.", "r²SCAN+rVV10": 5.4, "PBEsol": 6.2}, {"member": "Y", "note": "As the cell repeats, its added Nb and Y atoms form endless rows of sites under 4 Å apart. By formal charges, its ions' shifts give a polarisation in µC/cm² of 22.4 in r²SCAN+rVV10, 24.9 in PBEsol and 21.5 in the LDA. Its own record lists a doubt.", "r²SCAN+rVV10": 17.2, "PBEsol": 18.8, "LDA": 15.7}]}, {"quantity": "the permittivity between fields of ±1 MV/cm along the most polarisable axis", "methods_and_checks": ["DFT in VASP at 0 K, in small ordered cells, from structures that the learned potential PET-MAD proposed. Each functional has its own relaxations. Of the checks against measurements that bear on such cells, r²SCAN+rVV10 passed none and missed 1, as the members' records say. A doped cell is one arrangement in one shape of cell, either of which can decide the sign of a change."], "members": [{"member": "Al", "note": "As the cell repeats, its added Nb and Al atoms form endless rows of sites under 4 Å apart. Its own record lists a doubt.", "r²SCAN+rVV10": 148.0, "PBEsol": 158.0, "LDA": 126.0}, {"member": "Ga", "note": "As the cell repeats, its added Nb and Ga atoms form endless rows of sites under 4 Å apart. The field switches it in r²SCAN+rVV10 and PBEsol. Its own record lists a doubt.", "r²SCAN+rVV10": 173.0, "PBEsol": 196.0, "LDA": 148.0}, {"member": "In", "note": "As the cell repeats, its added Nb and In atoms form endless rows of sites under 4 Å apart. The field switches it in every functional. Its own record lists a doubt.", "r²SCAN+rVV10": 192.0, "PBEsol": 208.0, "LDA": 173.0}, {"member": "Sc", "note": "As the cell repeats, its added Nb and Sc atoms form endless rows of sites under 4 Å apart. The field switches it in r²SCAN+rVV10 and PBEsol. Its own record lists a doubt.", "r²SCAN+rVV10": 186.0, "PBEsol": 204.0, "LDA": 169.0}, {"member": "Y", "note": "As the cell repeats, its added Nb and Y atoms form endless rows of sites under 4 Å apart. Its own record lists a doubt.", "r²SCAN+rVV10": 150.0, "PBEsol": 95.1, "LDA": 130.0}], "agreement": {"margin": 5.2, "all methods": {"on_each_member's_sign": {"agree": 5, "disagree": 0}, "on_each_pair's_order": {"agree": 8, "disagree": 0, "too_close_to_tell": 2}}, "PBEsol against r²SCAN+rVV10": {"on_each_member's_sign": {"agree": 5, "disagree": 0}, "on_each_pair's_order": {"agree": 8, "disagree": 0, "too_close_to_tell": 2}, "mean_difference": 2.42, "mean_absolute_difference_as_percent_of_the_mean_size": 14.4, "mean_absolute_difference_in_changes_between_members_as_percent_of_their_mean_size": 132.1}, "LDA against r²SCAN+rVV10": {"on_each_member's_sign": {"agree": 5, "disagree": 0}, "on_each_pair's_order": {"agree": 8, "disagree": 0, "too_close_to_tell": 2}, "mean_difference": -20.6, "mean_absolute_difference_as_percent_of_the_mean_size": 12.1, "mean_absolute_difference_in_changes_between_members_as_percent_of_their_mean_size": 15.3}}}, {"quantity": "the gap, in eV", "methods_and_checks": ["DFT in VASP at 0 K, in small ordered cells, from structures that the learned potential PET-MAD proposed. Each functional has its own relaxations, but for the hybrids and any G₀W₀, which are on the r²SCAN+rVV10 structures. Of the checks against measurements that bear on such cells, HSE06 passed 1 and missed none, as the members' records say. A doped cell is one arrangement in one shape of cell, either of which can decide the sign of a change."], "members": [{"member": "Al", "note": "As the cell repeats, its added Nb and Al atoms form endless rows of sites under 4 Å apart. Its own record lists a doubt.", "r²SCAN+rVV10": 2.29, "PBEsol": 1.95, "LDA": 1.91, "HSE06": 3.38, "dielectric-dependent hybrid": 3.42}, {"member": "Ga", "note": "As the cell repeats, its added Nb and Ga atoms form endless rows of sites under 4 Å apart. Its own record lists a doubt.", "r²SCAN+rVV10": 2.39, "PBEsol": 2.07, "LDA": 2.0, "HSE06": 3.49, "dielectric-dependent hybrid": 3.53}, {"member": "In", "note": "As the cell repeats, its added Nb and In atoms form endless rows of sites under 4 Å apart. Its own record lists a doubt.", "r²SCAN+rVV10": 2.33, "PBEsol": 2.01, "LDA": 1.84, "HSE06": 3.43, "dielectric-dependent hybrid": 3.52}, {"member": "Sc", "note": "As the cell repeats, its added Nb and Sc atoms form endless rows of sites under 4 Å apart. Its own record lists a doubt.", "r²SCAN+rVV10": 2.24, "PBEsol": 1.91, "LDA": 1.79, "HSE06": 3.32, "dielectric-dependent hybrid": 3.37}, {"member": "Y", "note": "As the cell repeats, its added Nb and Y atoms form endless rows of sites under 4 Å apart. Its own record lists a doubt.", "r²SCAN+rVV10": 2.55, "PBEsol": 2.22, "LDA": 2.09, "HSE06": 3.66, "dielectric-dependent hybrid": 3.82}], "agreement": {"margin": 0.02, "all methods": {"on_each_member's_sign": {"agree": 5, "disagree": 0}, "on_each_pair's_order": {"agree": 8, "disagree": 1, "too_close_to_tell": 1}}, "PBEsol against r²SCAN+rVV10": {"on_each_member's_sign": {"agree": 5, "disagree": 0}, "on_each_pair's_order": {"agree": 10, "disagree": 0}, "mean_difference": -0.328, "mean_absolute_difference_as_percent_of_the_mean_size": 13.9, "mean_absolute_difference_in_changes_between_members_as_percent_of_their_mean_size": 6.9}, "LDA against r²SCAN+rVV10": {"on_each_member's_sign": {"agree": 5, "disagree": 0}, "on_each_pair's_order": {"agree": 9, "disagree": 1}, "mean_difference": -0.434, "mean_absolute_difference_as_percent_of_the_mean_size": 18.4, "mean_absolute_difference_in_changes_between_members_as_percent_of_their_mean_size": 40.3}, "HSE06 against r²SCAN+rVV10": {"on_each_member's_sign": {"agree": 5, "disagree": 0}, "on_each_pair's_order": {"agree": 10, "disagree": 0}, "mean_absolute_difference_as_percent_of_the_mean_size": 46.4, "mean_absolute_difference_in_changes_between_members_as_percent_of_their_mean_size": 9.7}, "dielectric-dependent hybrid against r²SCAN+rVV10": {"on_each_member's_sign": {"agree": 5, "disagree": 0}, "on_each_pair's_order": {"agree": 9, "disagree": 0, "too_close_to_tell": 1}, "mean_difference": 1.17, "mean_absolute_difference_as_percent_of_the_mean_size": 49.7, "mean_absolute_difference_in_changes_between_members_as_percent_of_their_mean_size": 47.2}}}]}